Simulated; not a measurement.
{"formula": "La2WO6", "space_group": "Pbca", "property": "effective masses", "method": {"name": "r²SCAN without spin–orbit coupling or phonons, as the bare bands' conductivity masses, averaged over each edge's carriers at 300 K", "program": "The DFT code and BoltzTraP2 26.3.1", "known_error": "We have no test on bands as narrow as its holes', whose masses depend strongly on the functional, and whose real carriers often hop as small polarons, while in our tests the electrons' masses of 12 semiconductors were 8% off HSE06's."}, "notes": ["A carrier's mass is the harmonic mean over directions.", "The distance to the next band is the least at one k-point, among the states within 0.1 eV of the edge.", "Spin–orbit coupling on its heavy atoms can change the masses markedly.", "Coordinates of k are in the reciprocal axes of the conventional cell.", "The remaining notes are on the crystal's structure and ground state.", "In a wide-gap oxide of Ti, V, Nb, Ta, Mo or W, the gap in r²SCAN is typically 0 to 15% below the measured edge of absorption, by our tests."], "values": {"electron_mass_mₑ": 2.2, "electron_masses_by_direction_mₑ": {"along a": 0.82, "along c": 12, "along b": 18}, "electron_density_of_states_mass_mₑ": 3.9, "effective_density_of_conduction_states_at_300_K_per_cm3": 1.9e+20, "conduction_bottom_at": "Γ", "distance_to_the_next_conduction_band_eV": 0.0, "hole_mass_mₑ": 5.0, "hole_masses_by_direction_mₑ": {"along a": 2.8, "along b": 5.0, "along c": 23}, "hole_density_of_states_mass_mₑ": 6.9, "effective_density_of_valence_states_at_300_K_per_cm3": 4.5e+20, "valence_top_at": "zone-boundary point k = (0, 0, 0.5)", "distance_to_the_next_valence_band_eV": 0.0}, "structure": {"cell": {"a": 5.716, "b": 16.141, "c": 11.312}, "sites": [["La", "8c", 0.0601, 0.238, 0.1366], ["La", "8c", 0.0891, 0.0639, 0.3621], ["W", "8c", 0.0931, 0.1213, 0.8756], ["O", "8c", 0.0734, 0.0221, 0.7953], ["O", "8c", 0.0969, 0.6075, 0.5], ["O", "8c", 0.1309, 0.5865, 0.9492], ["O", "8c", 0.1584, 0.6643, 0.7333], ["O", "8c", 0.1435, 0.2358, 0.9206], ["O", "8c", 0.1815, 0.6484, 0.2359]], "relaxed_in": "r²SCAN", "starting_structure": "a calculated one from the Alexandria database"}, "ground_state": {"method": "r²SCAN", "program": "dft", "energy_above_hull_meV_per_atom": 12, "magnetic_order": "none"}, "notes_on_the_results": {"notes": ["The valence band comes within 0.02 eV of its top at Γ too.", "Two bands meet at the valence top, to within 5 meV.", "The remaining notes are on the crystal's structure and ground state.", "The crystal lies 12 meV per atom above another structure of this formula, one from the Materials Project in space group P2_12_12_1."]}, "run_times": {"this_property": ["r²SCAN single point with band energies, 9 runs (72 atoms, 8 k-points): from 17 s (bands at 15 k-points) to 9.9 min (bands at 160 k-points) on 16 vCPUs, summing to 38 min.", "BoltzTraP2, band interpolation and Boltzmann transport (72 atoms, 25 bands, 351 irreducible k-points): 6 s on 4 vCPUs (AMD EPYC).", "Together these used 10 vCPU-hours."]}}